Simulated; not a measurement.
{"formula": "Zn2Pd3O8", "space_group": "C2/m", "property": "dielectric response", "method": {"name": "r²SCAN perturbation theory, at 0 K", "program": "dft", "known_error": "In our tests against measurements, in r²SCAN, electronic permittivities over 5, in transition metals' compounds, were typically 16% too high (12 crystals), and static ones under 20 in those compounds were 13% off (10, mostly measured at room temperature)."}, "notes": ["In our tests on crystals that have gaps under 1.5 eV and no Pb or Bi, the electronic permittivity was up to 40% off.", "The indices and the reflectance, at normal incidence, hold well below the gap and above the vibrations, and the polarisability is by Clausius and Mossotti's relation. A single permittivity is a mean over directions, and the single index and the reflectance follow from the mean electronic permittivity. The principal indices are listed lowest first, and the birefringence is their spread.", "Tensors have x along a and y in the plane of a and b, and a Born tensor is that of the atom at its site's listed position, with a row for each direction of the field. An element's sites are numbered in the structure's order.", "The listed frequencies are harmonic, at Γ and transverse, with each degenerate set given once. Stability away from Γ wasn't calculated.", "The remaining notes are on the crystal's structure and ground state.", "The gap of an oxide of Zn, Cd, In or tetravalent Sn in r²SCAN is often half the real one."], "caution": "Some of these results are doubtful; see the notes after them.", "structure": {"cell": {"a": 9.688, "b": 5.918, "c": 5.197, "beta": 101.11}, "sites": [["Zn", "4i", 0.3002, 0, 0.9148], ["Pd", "2a", 0, 0, 0], ["Pd", "4h", 0, 0.2513, 0.5], ["O", "4i", 0.1063, 0, 0.3675], ["O", "4i", 0.3905, 0, 0.6129], ["O", "8j", 0.1224, 0.2279, 0.8611]], "relaxed_in": "r²SCAN", "starting_structure": "a calculated one from the Alexandria database"}, "values": {"static_permittivity": 13.1, "electronic_permittivity": 7.98, "ionic_permittivity": 5.13, "refractive_index": 2.82, "principal_refractive_indices": [2.459, 2.937, 3.043], "birefringence": 0.584, "reflectance_below_the_gap": 0.228, "electronic_polarisability_Å3_per_formula_unit": 24.4, "static_permittivity_tensor": [[11.7, 0, 1.4], [0, 13.0, 0], [1.4, 0, 14.6]], "electronic_permittivity_tensor": [[6.06, 0, -0.19], [0, 8.63, 0], [-0.19, 0, 9.25]], "born_charges_e": [{"site": "Zn", "mean": 2.55, "tensor": [[3.06, 0, 0.29], [0, 2.21, 0], [0.3, 0, 2.38]]}, {"site": "Pd1", "mean": 2.87, "tensor": [[1.8, 0, -1.44], [0, 2.52, 0], [-1.53, 0, 4.3]]}, {"site": "Pd2", "mean": 3.18, "tensor": [[1.14, 0, 0.14], [0, 4.5, 0], [-0.07, 0, 3.91]]}, {"site": "O1", "mean": -1.79, "tensor": [[-0.68, 0, 0.51], [0, -2.44, 0], [0.26, 0, -2.26]]}, {"site": "O2", "mean": -1.65, "tensor": [[-1.26, 0, 0.57], [0, -2.49, 0], [0.9, 0, -1.2]]}, {"site": "O3", "mean": -1.86, "tensor": [[-1.58, -0.45, -0.4], [-0.66, -1.52, 0.21], [-0.31, 0.46, -2.49]]}], "infrared_active_frequencies_cm-1": [149, 153, 168, 217, 235, 296, 344, 346, 441, 500, 519, 535, 540, 557, 559, 578, 594, 657], "permittivity_that_each_adds": [0.42, 1.6, 0.25, 0.22, 0.08, 0.02, 0.0, 0.01, 0.11, 0.6, 0.02, 0.23, 0.29, 0.17, 0.36, 0.32, 0.29, 0.14], "other_optical_frequencies_cm-1": [121, 166, 178, 201, 248, 270, 301, 349, 416, 480, 506, 507, 528, 552, 568, 587, 608, 665], "highest_polar_longitudinal_frequency_cm-1": 688}, "ground_state": {"method": "r²SCAN", "program": "dft", "energy_above_hull_meV_per_atom": 28, "magnetic_order": "none"}, "notes_on_the_results": {"notes": ["The k-mesh may be coarse for the vibrations. It wasn't refined further, since a small error in their forces would change the static permittivity by under 4%.", "The least direct gap is only 1.41 eV in r²SCAN, whose gaps are usually too narrow, so the electronic permittivity and the figures that grow with it may be too large. In our tests r²SCAN's ε∞ was 7% above measurement in GaAs, but 29% in Cu₂O, whose band edge has d states.", "Of the 5.13 that the ions add to the mean permittivity, 1.60 comes from the vibration at 153 cm⁻¹ (kinetic energy 71% Zn, 18% Pd and 11% O), 0.60 from that at 500 cm⁻¹ (88% O and 11% Pd) and 0.42 from that at 149 cm⁻¹ (69% Zn and 25% Pd). The polar vibrations' mean frequency, weighted by what each adds and taken over inverse squares, is 215 cm⁻¹.", "The lowest optical vibration's kinetic energy is 97% Zn, and the highest one's 95% O.", "The structure's symmetry forbids piezoelectricity."]}, "run_times": {"this_property": ["r²SCAN DFPT Γ-point phonons, permittivity and Born charges with their ground state (13 atoms, 180 k-points, further k-points of its own for the field's response): 61 s on 16 vCPUs (AMD EPYC)."]}}